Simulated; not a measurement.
{"formula": "YMgRh2", "space_group": "P4/mmm", "property": "orbital make-up of the electronic states", "method": {"name": "r²SCAN, with Löwdin's projections of the states", "program": "our DFT code", "known_error": "In our tests on 61 crystals, our DFT code and VASP agreed within 0.05 eV on a centre and 1 point on a share nine times in ten, but another choice of orbitals often changes a share by 10 to 60% of itself, and typically moves a centre by 0.1 eV, or by 0.3 for an early metal's d and 0.7 for a metal's p."}, "notes": ["Our DFT code projects the states on free atoms' orbitals, made orthogonal by Löwdin's method, and our own script averages over energy, so counts and shares are approximate.", "A shell's centre is the mean energy of the middle 80% of its filled states, over all its element's atoms, and its marks are the means around their 10% and 90% points. Its count includes its share of the bonds, so a formally empty shell has one too.", "Energies are from the Fermi level, and states are counted down to −12 eV, or −17 for Y 4d. A shell may have gaps between its marks, so its centre is a mean and needn't be a level. Weight in a distant band can pull a mark far out, and the centre too.", "Densities of states are of both spins, and are converged to about 5%, except beside narrow peaks and in dips. Those at the Fermi level are averaged over about 0.1 eV, so beside a steep edge they take in its tail.", "The rest of the states lies in shells that aren't named, such as most elements' outer s, or in no orbital, as between the atoms. Most metals' empty p shells aren't projected on, so their neighbours' counts and shares take in part of that weight.", "The d shell of Y is wide enough to take in part of the neighbours' states, so its weight in the filled states and at the Fermi level can be too high."], "structure": {"cell": {"a": 4.543, "c": 3.36}, "sites": [["Y", "1a", 0, 0, 0], ["Mg", "1c", 0.5, 0.5, 0], ["Rh", "2e", 0, 0.5, 0.5]], "relaxed_in": "r²SCAN", "starting_structure": "a calculated one from the Alexandria database"}, "values": {"filled_shells": {"Y 4d": {"electrons_per_atom": 2.2, "centre_eV": -2.56, "lower_mark_eV": -3.8, "upper_mark_eV": -0.8}, "Rh 4d": {"electrons_per_atom": 8.6, "centre_eV": -2.02, "lower_mark_eV": -3.3, "upper_mark_eV": -0.9}}, "states_at_the_fermi_level_per_eV_per_atom": 0.35, "mean_states_per_eV_per_atom_in_ranges_from_the_fermi_level": {"−1.5 to 0 eV": 1.11, "−0.3 to 0 eV": 0.42, "0 to 0.3 eV": 0.35, "0 to 1.5 eV": 0.32}, "shares_at_the_fermi_level_percent": {"Rh 4d": 51, "Y 4d": 18, "the rest": 31}, "states_at_the_fermi_level_per_eV_per_atom_of_its_element": {"Y 4d": 0.25, "Rh 4d": 0.36}}, "ground_state": {"method": "r²SCAN", "program": "our DFT code", "energy_above_hull_meV_per_atom": 0, "magnetic_order": "none"}, "notes_on_the_results": {"notes": ["Within 1.5 eV of the Fermi level the density of states, per eV and atom and averaged over about 0.1 eV, is highest (2.11) at −1.30 eV. Within 1.5 eV of the Fermi level it is lowest (0.14) at +0.85 eV."]}, "run_times": {"this_property": ["Our DFT code, r²SCAN single point with density of states (4 atoms, 704 k-points, 4,500-point k-mesh for the density of states): 38 s on 4 vCPUs (Intel Xeon)."]}}